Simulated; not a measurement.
{"formula": "C28H24CoN6O8", "space_group": "P-1", "property": "orbital make-up of the electronic states", "method": {"name": "r²SCAN+rVV10, with Löwdin's projections of the states", "program": "our DFT code", "known_error": "In our tests on 61 crystals, our DFT code and VASP agreed within 0.05 eV on a centre and 1 point on a share nine times in ten, but another choice of orbitals often changes a share by 10 to 60% of itself, and typically moves a centre by 0.1 eV, or by 0.3 for an early metal's d and 0.7 for a metal's p."}, "notes": ["Our DFT code projects the states on free atoms' orbitals, made orthogonal by Löwdin's method, and our own script averages over energy, so counts and shares are approximate.", "A shell's centre is the mean energy of the middle 80% of its filled states, over all its element's atoms, and its marks are the means around their 10% and 90% points. Its count includes its share of the bonds, so a formally empty shell has one too.", "Energies are from the valence-band top, and states are counted down to −12 eV. A shell may have gaps between its marks, so its centre is a mean and needn't be a level. Weight in a distant band can pull a mark far out, and the centre too.", "The shares of the highest filled and the lowest empty state are means over any states that are degenerate with them. Those within 0.3 eV can differ, since a flatter band nearby can outweigh that state.", "The rest of the states lies in shells that aren't named, such as most elements' outer s, or in no orbital, as between the atoms. Most metals' empty p shells aren't projected on, so their neighbours' counts and shares take in part of that weight.", "The remaining notes are on the crystal's structure and ground state.", "Without a U, the gap in r²SCAN+rVV10 of a compound with moments on an open d shell can be several times too narrow.", "r²SCAN+rVV10 can choose the wrong magnetic order, or give one to a crystal that really has none."], "caution": "Some of these results are doubtful; see the notes after them.", "values": {"filled_shells": {"N 2p": {"electrons_per_atom": 3.6, "centre_eV": -5.13, "lower_mark_eV": -9.7, "upper_mark_eV": -2.3}, "H 1s": {"electrons_per_atom": 0.6, "centre_eV": -7.2, "lower_mark_eV": -10.3, "upper_mark_eV": -4.3}, "Co 3d": {"electrons_per_atom": 7.2, "centre_eV": -1.77, "lower_mark_eV": -4.9, "upper_mark_eV": 0.0}, "C 2p": {"electrons_per_atom": 2.5, "centre_eV": -5.77, "lower_mark_eV": -9.6, "upper_mark_eV": -2.3}, "O 2p": {"electrons_per_atom": 4.8, "centre_eV": -4.49, "lower_mark_eV": -8.5, "upper_mark_eV": -2.0}}, "shares_within_0.3_eV_of_the_valence_band_top_percent": {"Co 3d": 75, "O 2p": 9, "N 2p": 7, "C 2p": 5, "H 1s": 1, "the rest": 4}, "shares_within_0.3_eV_of_the_conduction_band_bottom_percent": {"C 2p": 54, "Co 3d": 25, "N 2p": 10, "O 2p": 7, "the rest": 3}, "shares_of_the_highest_filled_state_percent": {"Co 3d": 87, "C 2p": 7, "O 2p": 5, "the rest": 1}, "shares_of_the_lowest_empty_state_percent": {"Co 3d": 65, "C 2p": 24, "O 2p": 6, "N 2p": 3, "the rest": 2}, "other_spins_edge_below_the_valence_band_top_eV": 0.19, "other_spins_edge_above_the_conduction_band_bottom_eV": 0.09, "top_and_bottom_have_opposite_spins": false}, "structure": {"cell": {"a": 7.674, "b": 9.751, "c": 9.748, "alpha": 76.75, "beta": 82.24, "gamma": 71.5}, "sites": [["N", "2i", 0.0036, 0.2155, 0.9138], ["N", "2i", 0.3518, 0.5596, 0.8558], ["N", "2i", 0.4337, 0.6892, 0.3699], ["H", "2i", 0.0311, 0.6088, 0.7531], ["H", "2i", 0.0651, 0.8025, 0.4935], ["H", "2i", 0.1279, 0.276, 0.6394], ["H", "2i", 0.2381, 0.4666, 0.2811], ["H", "2i", 0.2457, 0.722, 0.1769], ["H", "2i", 0.2562, 0.1721, 0.9928], ["H", "2i", 0.2396, 0.8893, 0.834], ["H", "2i", 0.2599, 0.6405, 0.7938], ["H", "2i", 0.3652, 0.8409, 0.9628], ["H", "2i", 0.4011, 0.0542, 0.2214], ["H", "2i", 0.4465, 0.5905, 0.8963], ["H", "2i", 0.4069, 0.8627, 0.6474], ["Co", "1a", 0, 0, 0], ["C", "2i", 0.025, 0.4981, 0.7987], ["C", "2i", 0.0346, 0.09, 0.2658], ["C", "2i", 0.0793, 0.1834, 0.4737], ["C", "2i", 0.126, 0.5429, 0.2205], ["C", "2i", 0.1321, 0.6851, 0.1613], ["C", "2i", 0.1491, 0.2551, 0.9321], ["C", "2i", 0.1559, 0.1228, 0.3545], ["C", "2i", 0.1662, 0.3952, 0.8768], ["C", "2i", 0.1861, 0.2284, 0.5476], ["C", "2i", 0.3301, 0.4278, 0.9122], ["C", "2i", 0.3416, 0.104, 0.312], ["C", "2i", 0.3705, 0.2148, 0.501], ["C", "2i", 0.4489, 0.1508, 0.3839], ["C", "2i", 0.4789, 0.2669, 0.5728], ["O", "2i", 0.1097, 0.0039, 0.1816], ["O", "2i", 0.1357, 0.844, 0.722], ["O", "2i", 0.2731, 0.9242, 0.9125], ["O", "2i", 0.438, 0.334, 0.9963]], "relaxed_in": "r²SCAN+rVV10", "starting_structure": "a measured one from the Crystallography Open Database"}, "ground_state": {"method": "r²SCAN+rVV10", "program": "our DFT code", "energy_above_hull_meV_per_atom": 199, "magnetic_order": "ferromagnetic", "kind_of_order_is_decided_in_this_method": false}, "notes_on_the_results": {"notes": ["What a shell has below the lowest energy that is counted, as in the 2s bands of N, O and F, is left out, so its count can be short. That limit may run through a band here, so the marks and centres of H 1s may depend on it.", "The remaining notes are on the crystal's structure and ground state.", "Its volume ends 7% smaller than in the measured structure from which it began. The calculation leaves out thermal and zero-point expansion.", "The magnetic order is undecided, since the lowest states are too close to rank with confidence. The spins lie 7.7 Å or more apart and hardly couple, so they would be paramagnetic at all but the lowest temperatures.", "With one of its ions in another spin state, the crystal lies about as low, and the real one may be in that state."]}, "run_times": {"this_property": ["Our DFT code, r²SCAN+rVV10 single point with density of states (67 atoms, 36 k-points, 288-point k-mesh for the density of states, spin-polarised): 5.3 min on 16 vCPUs (AMD EPYC)."]}}